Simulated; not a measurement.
{"formula": "RbKCoCl4", "space_group": "P2_1/m", "property": "altermagnetism and spin splitting", "method": {"name": "r²SCAN+U+rVV10 (U = 2.3 eV on Co)", "program": "dft", "known_error": "Its classing of a given order agreed with a second analysis for all 137 antiferromagnets in our tests, so it is as sure as the calculated order and structure."}, "notes": ["In the calculated order, spins are opposed in half of the Co–Co pairs at 5.63 Å and in half at 6.18 Å. The real crystal's pattern can be another.", "The remaining notes are on the crystal's structure and ground state.", "In our tests on five chlorides and bromides, the gap in r²SCAN with a U was up to 1.5 eV too narrow.", "r²SCAN+U+rVV10 can choose the wrong magnetic order, or give one to a crystal that really has none."], "values": {"is_altermagnet": false, "largest_spin_moment_within_a_sphere_μB": 2.56}, "structure": {"cell": {"a": 6.708, "b": 6.968, "c": 9.116, "beta": 110.07}, "sites": [["Rb", "2e", 0.1999, 0.25, 0.4182], ["K", "2e", 0.2974, 0.25, 0.9606], ["Co", "2e", 0.7067, 0.25, 0.7932], ["Cl", "2e", 0.8843, 0.25, 0.0553], ["Cl", "2e", 0.9189, 0.25, 0.6469], ["Cl", "4f", 0.5165, 0.4953, 0.2639]], "relaxed_in": "r²SCAN+U+rVV10 (U = 2.3 eV on Co)", "starting_structure": "a calculated one from the Alexandria database"}, "ground_state": {"method": "r²SCAN+U+rVV10", "program": "dft", "energy_above_hull_meV_per_atom": 4, "magnetic_order": "antiferromagnetic"}, "notes_on_the_results": {"notes": ["It isn't an altermagnet, since a translation takes one spin's atoms to the other's, which makes the two spins' bands the same at every k-point. None of the orders that were searched is one."]}}